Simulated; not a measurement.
{"formula": "Ca3Mg7Ga4", "space_group": "C2/m", "property": "electric field gradients and quadrupole couplings", "method": {"name": "r²SCAN", "program": "dft", "known_error": "In our tests on 74 crystals, 83 quadrupole couplings of various elements lay typically 10% from the measured ones, and within 25% four times in five, though small ones can be far off."}, "notes": ["The gradients are for atoms at rest. Vzz is the tensor's principal value of largest size. A coupling is the size of eQVzz/h, for the isotope's tabulated quadrupole moment Q (Stone, IAEA, INDC(NDS)-0833, 2021). A site's number counts its element's sites in the structure's order."], "caution": "Some of these results are doubtful; see the notes after them.", "values": {"sites": {"Ca1": {"Vzz_1e21_V_per_m2": 0.92, "asymmetry": 0.62, "isotope": "43Ca", "quadrupole_coupling_size_MHz": 0.906, "highest_NQR_line_MHz": 0.186}, "Ca2": {"Vzz_1e21_V_per_m2": 2.06, "asymmetry": 0.08, "isotope": "43Ca", "quadrupole_coupling_size_MHz": 2.04, "highest_NQR_line_MHz": 0.436}, "Mg1": {"Vzz_1e21_V_per_m2": -1.15, "asymmetry": 0.53, "isotope": "25Mg", "quadrupole_coupling_size_MHz": 5.53, "highest_NQR_line_MHz": 1.58}, "Mg2": {"Vzz_1e21_V_per_m2": 1.28, "asymmetry": 0.27, "isotope": "25Mg", "quadrupole_coupling_size_MHz": 6.15, "highest_NQR_line_MHz": 1.82}, "Mg3": {"Vzz_1e21_V_per_m2": -0.59, "asymmetry": 0.72, "isotope": "25Mg", "quadrupole_coupling_size_MHz": 2.82, "highest_NQR_line_MHz": 0.782}, "Mg4": {"Vzz_1e21_V_per_m2": 0.89, "asymmetry": 0.58, "isotope": "25Mg", "quadrupole_coupling_size_MHz": 4.29, "highest_NQR_line_MHz": 1.22}, "Ga1": {"Vzz_1e21_V_per_m2": 5.04, "asymmetry": 0.9, "Vzz_axis": "at 63° to its shortest bond (to Mg)", "isotope": "69Ga", "quadrupole_coupling_size_MHz": 20.8, "highest_NQR_line_MHz": 11.7}, "Ga2": {"Vzz_1e21_V_per_m2": -2.04, "asymmetry": 0.58, "Vzz_axis": "along b", "isotope": "69Ga", "quadrupole_coupling_size_MHz": 8.44, "highest_NQR_line_MHz": 4.45}}}, "structure": {"cell": {"a": 16.772, "b": 4.523, "c": 10.602, "beta": 125.8}, "sites": [["Ca", "2a", 0, 0, 0], ["Ca", "4i", 0.3044, 0, 0.2919], ["Mg", "2c", 0, 0, 0.5], ["Mg", "4i", 0.1659, 0, 0.4236], ["Mg", "4i", 0.3209, 0, 0.9847], ["Mg", "4i", 0.4898, 0, 0.7039], ["Ga", "4i", 0.1126, 0, 0.8271], ["Ga", "4i", 0.3361, 0, 0.7362]], "relaxed_in": "r²SCAN", "starting_structure": "a calculated one from the Alexandria database"}, "ground_state": {"method": "r²SCAN", "program": "dft", "energy_above_hull_meV_per_atom": 2, "magnetic_order": "none"}, "notes_on_the_results": {"notes": ["At Ga2, a coarser mesh of k-points changes the gradient by 18%.", "By Löwdin's projections, Ga1's p orbital along the axis of Vzz holds 1.12 electrons, and the two across it 1.22 each on average; Ga2's p orbital along the axis of Vzz holds 1.16 electrons, and the two across it 1.13 each on average. These counts move charge from anions to cations, so they compare only between sites with like neighbours, and to about 0.03 electron. In our tests an imbalance of under 0.2 electron followed the gradient poorly.", "At Ca1, Ca2, Mg1, Mg2, Mg3 and Mg4, a coarser mesh of k-points may change the gradient by up to a quarter, or by 0.04 × 10²¹ V/m² where it is small.", "Where the asymmetry is near 1, Vzz's sign and axis say little."]}, "run_times": {"this_property": ["r²SCAN single point with electric field gradients, 2 runs (14 atoms): 15 s (288 k-points) and 30 s (648 k-points) on 16 vCPUs (AMD EPYC).", "r²SCAN single point (14 atoms, 288 k-points): 22 s on 16 vCPUs (AMD EPYC).", "Together these used 18 vCPU-minutes."]}}